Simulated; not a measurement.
{"formula": "Ta6Nb5W", "space_group": "Immm", "property": "relaxed structure and formation energy", "method": {"name": "r²SCAN", "program": "dft", "known_error": "On alloys and other crystals with few anions or none in our tests, it missed measured formation enthalpies by 0.05 eV per atom and volumes by 1.5% on average. Its competing phases and elements may have used any of our builds. Put on one zero, their energies agreed within 0.13 meV per atom in nine of ten, but about one magnetic run in fifty ended in another state."}, "notes": ["A learned potential took the relaxation's first steps, and DFT finished it. No distortion of lower symmetry was looked for, except any that an order of spins or orbitals brings, so the crystal may be unstable against one.", "The values with spin–orbit coupling rest on a further run, with no atom moved. All the others leave it out.", "The hull is built from a list of measured and predicted phases of these elements, in the same method. Most of those were relaxed by a learned potential and then loosely by DFT, which in a few left the potential's cell as it was.", "In our tests the cohesive energies of 22 transition metals missed by 0.4 eV per atom on average, and a compound carries its elements' errors in proportion.", "The states at the Fermi level are averaged over about 0.1 eV.", "A label such as Ta1 counts that element's sites, in the structure's order.", "The formation energy is relative to bcc Ta, bcc Nb and bcc W.", "Our list of phases has no other structure of this formula, so none was compared."], "structure": {"cell": {"a": 4.653, "b": 6.576, "c": 13.975}, "sites": [["Ta", "4g", 0, 0.2558, 0], ["Ta", "8l", 0, 0.247, 0.336], ["Nb", "2b", 0, 0.5, 0.5], ["Nb", "4i", 0, 0, 0.166], ["Nb", "4j", 0.5, 0, 0.3323], ["W", "2c", 0.5, 0.5, 0]], "relaxed_in": "r²SCAN", "before_relaxation": {"source": "a calculated one from the Alexandria database", "space_group": "Immm", "cell": {"a": 4.676, "b": 6.61, "c": 13.986}, "sites": [["Ta", "4g", 0, 0.2551, 0], ["Ta", "8l", 0, 0.2473, 0.3356], ["Nb", "2b", 0, 0.5, 0.5], ["Nb", "4i", 0, 0, 0.166], ["Nb", "4j", 0.5, 0, 0.3325], ["W", "2c", 0.5, 0.5, 0]]}}, "values": {"formation_energy_eV_per_atom": -0.011, "energy_above_hull_meV_per_atom": 14, "cohesive_energy_eV_per_atom": 7.33, "band_gap_eV": 0.0, "states_at_fermi_level_per_eV_per_atom": 1.22, "unenhanced_sommerfeld_coefficient_mJ_per_K2_per_mol_of_atoms": 2.88, "density_g_per_cm3": 13.47, "volume_Å3_per_atom": 17.82, "magnetic_order": "none", "formation_energy_with_spin_orbit_eV_per_atom": -0.012, "band_gap_with_spin_orbit_eV": 0.0, "states_at_fermi_level_with_spin_orbit_per_eV_per_atom": 1.25, "dimensions_of_bonding": 3, "is_polar": false, "nearest_neighbours_Å": {"Ta–W": 2.81, "Ta–Nb": 2.83}, "neighbours": {"Ta1": "2 W at 2.83 Å, 6 Nb (2 at 2.84 and 4 at 2.87 Å) and 6 Ta (1 at 3.21, 4 at 3.27 and 1 at 3.36 Å)", "Ta2": "1 W at 2.81 Å, 7 Nb at 2.83 to 2.88 Å and 6 Ta at 3.25 to 3.35 Å", "Nb1": "8 Ta (4 at 2.83 and 4 at 2.87 Å), 4 Nb at 3.29 Å and 2 W at 3.29 Å", "Nb2": "8 Ta (4 at 2.86, 2 at 2.87 and 2 at 2.88 Å) and 6 Nb at 3.29 Å", "Nb3": "8 Ta (6 at 2.84 and 2 at 2.88 Å), 4 Nb at 3.29 Å and 2 W at 3.30 Å", "W": "8 Ta (4 at 2.81 and 4 at 2.83 Å) and 6 Nb (2 at 3.29 and 4 at 3.30 Å)"}, "lowest_mixture_of_other_formulas": [{"formula": "Ta2Nb3", "space_group": "C2/m", "share_of_atoms": 0.588, "formation_energy_eV_per_atom": -0.005, "structure_is_by_analogy": true}, {"formula": "Ta3W", "space_group": "Immm", "share_of_atoms": 0.333, "formation_energy_eV_per_atom": -0.064, "structure_is_from": "Alexandria"}, {"formula": "Ta3Nb13", "space_group": "Amm2", "share_of_atoms": 0.078, "formation_energy_eV_per_atom": -0.003, "structure_is_from": "Alexandria"}], "energy_above_that_mixture_meV_per_atom": 14}, "notes_on_the_results": {"notes": ["The relaxed crystal is itself among the listed phases, one from Alexandria.", "No lower state came from starting with parallel or opposed spins."]}, "run_times": {"relaxation_and_ground_state": ["The learned potential PET-MAD, first guess at the structure, which DFT may not use (12 atoms): 10 s on 4 vCPUs (AMD EPYC).", "r²SCAN single point, 16 runs (12 atoms): from 11 s (144 k-points, light settings) to 32 s (144 k-points, spin-polarised, light settings) on 4 vCPUs (AMD EPYC), summing to 5.8 min.", "r²SCAN single point, 4 runs: from 14 s (12 atoms, 432 k-points) to 21 s (24 atoms, 72 k-points, spin-polarised, light settings) on 16 vCPUs (AMD EPYC), summing to 70 s.", "r²SCAN relaxation, 2 runs (12 atoms, 5 steps): 13 s (200 k-points) and 17 s (432 k-points) on 16 vCPUs (AMD EPYC).", "r²SCAN single point with band energies (12 atoms, 192 k-points, bands at 175 k-points): 15 s on 16 vCPUs (AMD EPYC).", "r²SCAN single point with density of states (12 atoms, 135 k-points, 1,080-point k-mesh for the density of states): 11 s on 16 vCPUs (AMD EPYC).", "r²SCAN+SOC single point with density of states (12 atoms, 135 k-points, 1,080-point k-mesh for the density of states): 50 s on 16 vCPUs (AMD EPYC).", "Together these used 71 vCPU-minutes."]}}